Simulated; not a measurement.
{"formula": "Sc2Rh5SiB2", "space_group": "P4/mbm", "property": "relaxed structure and formation energy", "method": {"name": "r²SCAN", "program": "dft", "known_error": "On alloys and other crystals with few anions or none in our tests, it missed measured formation enthalpies by 0.05 eV per atom and volumes by 1.5% on average. Its competing phases and elements may have used one too. Put on one zero, their energies agreed within 0.13 meV per atom in nine of ten, but about one magnetic run in fifty ended in another state."}, "notes": ["A learned potential took the relaxation's first steps, and DFT finished it. No distortion of lower symmetry was looked for, except any that an order of spins or orbitals brings, so the crystal may be unstable against one.", "The hull is built from a list of measured and predicted phases of these elements, in the same method. Most of those were relaxed by a learned potential and then loosely by DFT, which in a few left the potential's cell as it was.", "In our tests the cohesive energies of 22 transition metals missed by 0.4 eV per atom on average, and a compound carries its elements' errors in proportion.", "The states at the Fermi level are averaged over about 0.1 eV.", "A label such as Rh1 counts that element's sites, in the structure's order.", "Our list of phases has no other structure of this formula, so none was compared."], "values": {"formation_energy_eV_per_atom": -0.974, "energy_above_hull_meV_per_atom": 0, "cohesive_energy_eV_per_atom": 6.2, "band_gap_eV": 0.0, "states_at_fermi_level_per_eV_per_atom": 0.2, "unenhanced_sommerfeld_coefficient_mJ_per_K2_per_mol_of_atoms": 0.46, "density_g_per_cm3": 8.44, "volume_Å3_per_atom": 12.87, "magnetic_order": "none", "dimensions_of_bonding": 3, "is_polar": false, "nearest_neighbours_Å": {"Rh–B": 2.21, "Rh–Si": 2.56, "Sc–B": 2.59}, "neighbours": {"Sc": "3 B (1 at 2.59 and 2 at 2.76 Å), 10 Rh (2 at 2.73, 4 at 2.81 and 4 at 2.91 Å) and 2 Sc at 3.10 Å", "Rh1": "4 B at 2.23 Å, 6 Rh (4 at 2.70 and 2 at 3.10 Å) and 4 Sc at 2.73 Å", "Rh2": "2 B at 2.21 Å (89° apart), 2 Si at 2.56 Å, 6 Rh at 2.70 to 3.10 Å and 4 Sc (2 at 2.81 and 2 at 2.91 Å)", "Si": "8 Rh at 2.56 Å [cube]", "B": "6 Rh (4 at 2.21 and 2 at 2.23 Å) and 3 Sc (1 at 2.59 and 2 at 2.76 Å)"}, "shortest_distances_of_other_pairs_Å": {"Si–Si": 3.1, "Sc–Si": 3.36}, "lowest_mixture_of_other_formulas": [{"formula": "ScRh4Si2", "space_group": "Pnma", "share_of_atoms": 0.35, "formation_energy_eV_per_atom": -1.029, "structure_is_from": "OQMD"}, {"formula": "ScRh3B", "space_group": "Pm-3m", "share_of_atoms": 0.333, "formation_energy_eV_per_atom": -0.801, "structure_is_from": "the Materials Project"}, {"formula": "Sc3Rh5B2", "space_group": "P4/mbm", "share_of_atoms": 0.167, "formation_energy_eV_per_atom": -0.943, "structure_is_from": "the Materials Project"}, {"formula": "Sc2RhB6", "space_group": "Pbam", "share_of_atoms": 0.15, "formation_energy_eV_per_atom": -0.787, "structure_is_from": "the Materials Project"}], "energy_above_that_mixture_meV_per_atom": -71}, "structure": {"cell": {"a": 9.106, "c": 3.105}, "sites": [["Sc", "4g", 0.1745, 0.6745, 0], ["Rh", "2c", 0, 0.5, 0.5], ["Rh", "8j", 0.071, 0.2123, 0.5], ["Si", "2a", 0, 0, 0], ["B", "4g", 0.3759, 0.8759, 0]], "relaxed_in": "r²SCAN", "before_relaxation": {"source": "a calculated one from the Materials Cloud three-dimensional crystals database, as copied in the data set Massive Atomic Diversity", "space_group": "P4/mbm", "cell": {"a": 9.056, "c": 3.082}, "sites": [["Sc", "4g", 0.1746, 0.6746, 0], ["Rh", "2c", 0, 0.5, 0.5], ["Rh", "8j", 0.0707, 0.2123, 0.5], ["Si", "2a", 0, 0, 0], ["B", "4g", 0.376, 0.876, 0]]}}, "notes_on_the_results": {"notes": ["The formation energy is relative to hcp Sc (ferromagnetic in r²SCAN, unlike the real metal; the moments lower it by about 40 meV per atom), fcc Rh, diamond Si and α-rhombohedral B.", "The relaxed crystal is itself among the listed phases, one from OQMD.", "No lower state came from starting with parallel spins.", "Its electrons could fill whole bands, but these overlap the next by at least 1.38 eV."]}, "run_times": {"relaxation_and_ground_state": ["r²SCAN single point, 4 runs (20 atoms): from 15 s (126 k-points, light settings) to 28 s (126 k-points, spin-polarised, light settings) on 4 vCPUs (AMD EPYC), summing to 93 s.", "r²SCAN single point (20 atoms, 352 k-points): 16 s on 16 vCPUs (AMD EPYC).", "r²SCAN relaxation (20 atoms, 144 k-points, 5 steps): 12 s on 16 vCPUs (AMD EPYC).", "r²SCAN single point with band energies (20 atoms, 162 k-points, bands at 114 k-points): 22 s on 16 vCPUs (Intel Xeon).", "Together these used 20 vCPU-minutes."]}}